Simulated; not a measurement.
{"formula": "Rb2Cu2ThTe4", "space_group": "C2/m", "property": "band gap under pressure", "method": {"name": "r²SCAN+rVV10, from cells of slightly less and more volume with the shape and atoms relaxed, at 0 K", "program": "dft", "known_error": "In our tests of r²SCAN on nine mostly stiff crystals without moments, the gap's dE/d ln V was on average 1.0 eV from the measured one and its dE/dP 7 meV per GPa, though a soft crystal's error per GPa can be many times that."}, "notes": ["The slopes leave out spin–orbit coupling, which can change them.", "The remaining notes are on the crystal's structure and ground state.", "r²SCAN+rVV10 puts Cu's and Ag's filled d levels too high, so such a compound's gap is typically 0.6 to 1.1 eV too narrow, and can close."], "values": {"gap_slope_with_pressure_meV_per_GPa": -67.9, "gap_slope_with_log_volume_eV": 2.15, "least_direct_gap_slope_with_log_volume_eV": 2.15, "hydrostatic_bulk_modulus_GPa": 31.7}, "structure": {"cell": {"a": 16.077, "b": 4.415, "c": 8.565, "beta": 109.03}, "sites": [["Rb", "4i", 0.1383, 0, 0.5613], ["Cu", "4i", 0.3244, 0, 0.0113], ["Th", "2a", 0, 0, 0], ["Te", "4i", 0.2029, 0, 0.1708], ["Te", "4i", 0.4788, 0, 0.2436]], "relaxed_in": "r²SCAN+rVV10", "starting_structure": "a calculated one from the Alexandria database"}, "ground_state": {"method": "r²SCAN+rVV10", "program": "dft", "energy_above_hull_meV_per_atom": 2, "band_gap_eV": 0.62, "band_gap_with_spin_orbit_eV": 0.56, "magnetic_order": "none"}, "notes_on_the_results": {"notes": ["With 2% less and more volume (steps of 0.02 in ln V), and the shape and atoms relaxed, the pressure changes by +0.67 and −0.60 GPa, which is a bulk modulus of 31.7 GPa. Each 1% of volume changes a by 0.29%, b by 0.30% and c by 0.42%, and the angles too.", "The r²SCAN+rVV10 gap changes by −43 meV when squeezed and by +43 meV when stretched, so dE/d ln V is 2.15 eV and dE/dP is −67.9 meV per GPa.", "The gap stays direct, so the least direct gap has nearly the same slope."]}, "run_times": {"this_property": ["r²SCAN+rVV10 relaxation in a fixed cell, 7 runs (9 atoms, 144 k-points): from 13 s (1 step) to 31 s (4 steps) on 16 vCPUs (Intel Xeon), summing to 2.6 min.", "r²SCAN+rVV10 single point with band energies, 3 runs (9 atoms, bands at 44 k-points): from 11 s to 13 s (both of those: 80 k-points) on 16 vCPUs (Intel Xeon), summing to 36 s.", "Together these used 51 vCPU-minutes."]}}